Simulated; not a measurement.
{"formula": "La2ZnIn3", "space_group": "Pmm2", "property": "relaxed structure and formation energy", "method": {"name": "r²SCAN", "program": "dft", "known_error": "On alloys and other crystals with few anions or none in our tests, it missed measured formation enthalpies by 0.05 eV per atom and volumes by 1.5% on average. Its competing phases and elements may have used any of our builds. Put on one zero, their energies agreed within 0.13 meV per atom in nine of ten, but about one magnetic run in fifty ended in another state."}, "notes": ["A learned potential took the relaxation's first steps, and DFT finished it. No distortion of lower symmetry was looked for, except any that an order of spins or orbitals brings, so the crystal may be unstable against one.", "The hull is built from a list of measured and predicted phases of these elements, in the same method. Most of those were relaxed by a learned potential and then loosely by DFT, which in a few left the potential's cell as it was.", "The states at the Fermi level are averaged over about 0.1 eV.", "A label such as La1 counts that element's sites, in the structure's order.", "The formation energy is relative to double hcp La, hcp Zn and tetragonal In."], "values": {"formation_energy_eV_per_atom": -0.606, "energy_above_hull_meV_per_atom": 29, "cohesive_energy_eV_per_atom": 3.36, "band_gap_eV": 0.0, "states_at_fermi_level_per_eV_per_atom": 0.59, "unenhanced_sommerfeld_coefficient_mJ_per_K2_per_mol_of_atoms": 1.4, "density_g_per_cm3": 6.99, "volume_Å3_per_atom": 27.22, "magnetic_order": "none", "dimensions_of_bonding": 3, "is_polar": true, "nearest_neighbours_Å": {"Zn–In": 2.71, "In–In": 2.87, "La–In": 3.34, "La–Zn": 3.39}, "neighbours": {"La1": "2 Zn at 3.39 Å, 10 In (4 at 3.45, 4 at 3.47 and 2 at 3.57 Å) and 2 La at 4.01 Å", "La2": "8 In (2 at 3.34, 4 at 3.41 and 2 at 3.48 Å), 4 Zn at 3.44 Å and 2 La at 4.01 Å", "Zn": "3 In (1 at 2.71 and 2 at 2.73 Å) and 6 La (2 at 3.39 and 4 at 3.44 Å)", "In1": "1 Zn at 2.71 Å, 2 In at 2.87 Å and 6 La (4 at 3.41 and 2 at 3.57 Å)", "In2": "2 Zn at 2.73 Å, 1 In at 2.89 Å and 6 La (2 at 3.34 and 4 at 3.47 Å)", "In3": "3 In (2 at 2.87 and 1 at 2.89 Å) and 6 La (4 at 3.45 and 2 at 3.48 Å)"}, "lowest_mixture_of_other_formulas": [{"formula": "LaIn2", "space_group": "Imma", "share_of_atoms": 0.5, "formation_energy_eV_per_atom": -0.67, "structure_is_from": "the Materials Project"}, {"formula": "LaZnIn", "space_group": "P6_3mc", "share_of_atoms": 0.5, "formation_energy_eV_per_atom": -0.6, "structure_is_from": "our own calculations"}], "energy_above_that_mixture_meV_per_atom": 29}, "structure": {"cell": {"a": 4.014, "b": 4.843, "c": 8.401}, "sites": [["La", "1a", 0, 0, 0], ["La", "1b", 0, 0.5, 0.4929], ["Zn", "1c", 0.5, 0, 0.3258], ["In", "1c", 0.5, 0, 0.6488], ["In", "1d", 0.5, 0.5, 0.1749], ["In", "1d", 0.5, 0.5, 0.8311]], "relaxed_in": "r²SCAN", "before_relaxation": {"source": "a calculated one from the Alexandria database", "space_group": "Pmm2", "cell": {"a": 3.899, "b": 4.906, "c": 8.542}, "sites": [["La", "1a", 0, 0, 0], ["La", "1b", 0, 0.5, 0.4902], ["Zn", "1c", 0.5, 0, 0.3253], ["In", "1c", 0.5, 0, 0.6475], ["In", "1d", 0.5, 0.5, 0.1725], ["In", "1d", 0.5, 0.5, 0.8294]]}}, "notes_on_the_results": {"notes": ["Another structure of this formula, one built by analogy with a form of Sr₂ZnIn₃, in space group Cm, lies 16 meV per atom below the crystal. That structure has a formation energy of −0.622 eV per atom and 26.9 Å³ per atom, and is listed with 6 atoms in its primitive cell. On its own mesh of k-points, that structure's gap is zero in r²SCAN.", "No lower state came from starting with parallel or opposed spins."]}, "run_times": {"relaxation_and_ground_state": ["The learned potential PET-MAD, first guess at the structure, which DFT may not use (6 atoms): 9 s on 4 vCPUs (AMD EPYC).", "r²SCAN single point, 10 runs: from 13 s to 71 s (both of those: 6 atoms, 180 k-points, spin-polarised, light settings) on 4 vCPUs, summing to 6.2 min.", "r²SCAN single point, 2 runs (12 atoms, 108 k-points, spin-polarised, light settings): 21 to 22 s each on 16 vCPUs (Intel Xeon).", "r²SCAN relaxation (6 atoms, 252 k-points, 5 steps): 52 s on 4 vCPUs (Intel Xeon).", "r²SCAN single point with band energies (6 atoms, 280 k-points, bands at 250 k-points): 6 s on 16 vCPUs (AMD EPYC).", "Together these used 42 vCPU-minutes."]}}